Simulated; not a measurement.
{"material": "Mo₃Si on ZnO(10-10)", "family": "contacts to zinc oxide and gallium oxide", "design": {"semiconductor": "ZnO", "face": "(10-10)", "contact": "Mo3Si"}, "name": "Mo₃Si on ZnO(10-10)", "semiconductor": "ZnO", "semiconductor_face": "(10-10)", "contact": "Mo3Si", "contact_structure": "A15", "contact_space_group": "Pm-3n", "spin": "none, so any magnetic order is left out", "terminating_element": null, "segregated_element": null, "method": "Periodic cells of alternating semiconductor and contact, each with two interfaces and its own orientation of the contact, which takes the strain. The learned potential PET-MAD chose each cell's endings and arrangement. Our DFT code then relaxed all but the semiconductor's middle in r²SCAN (PAW, 480 eV). A barrier joins r²SCAN's Fermi level to the bulk's HSE06 band edges through the electrostatic potential in that middle, with spin–orbit coupling in the valence edge. It and the interface energy are means of the cell's two interfaces. The interface energy is against the bulk semiconductor and the strained contact, whose strain energy is the learned potential's, at the chemical potentials given, which are in the middle of any range that is left free, and against the pure element for any added atoms. That with no reservoir has each cell at the potentials that favour it least, of those that the two crystals allow. A relaxation has settled once its forces are under 0.12 eV/Å and the next step promises under 0.03 eV, or once they are under 0.35 eV/Å and two steps have gained under 0.03 eV.", "check_against_measurements": {"summary": "This method failed its comparison with measurements on such contacts. Against published electron barriers of 28 contacts on ZnO and β-Ga₂O₃, it was 0.57 eV off (root mean square), and 0.28 eV too low on average. The difference between two contacts was 0.75 eV off, which is worse than the 0.25 eV of predicting none, as it makes barriers vary with the metal far more than measured ones do. Compounds and interface energies are unchecked. That comparison came before the search was made to favour stoichiometric faces, and a rerun of most of its cases was still worse than predicting none. The calculated gaps of ZnO and β-Ga₂O₃ are only 2.50 and 4.19 eV, against a measured 3.35 (as quoted in Allen's thesis, University of Canterbury, 2008) and 4.88 (as quoted by Mock et al., Physical Review B 96, 245205, 2017), so hole barriers are probably too low. So these values are this method's, and aren't known to be a real contact's.", "properties": {}}, "notes": ["with one cell, the barrier is that of the arrangement found, and another search could give a different one", "every interface is clean and at 0 K; the search lets the outer 3 to 4 Å of each crystal mix, which for a reactive metal can take up most or all of the contact, as that may be only 11 Å thick", "the search is short and can miss the lowest arrangement, and the barriers have no image lowering or band bending", "the k-mesh is shifted to leave out the zone's centre, so states at a band's very edge aren't sampled; a negative barrier means that the Fermi level lies in the band, and its size is rough", "VASP supplied the band edges' small steps from the k-mesh to the true extrema, and the spin–orbit shift", "in choosing the cells, any more or less O than a stoichiometric face has was priced at whichever end of the semiconductor's range of chemical potentials favours it least"], "caution": "Some of these results are doubtful; see the notes after them.", "electron_barrier_eV": 0.03, "hole_barrier_eV": 2.47, "hse06_band_gap_eV": 2.5, "interface_energy_J_per_m2": 1.72, "interface_energy_with_no_reservoir_J_per_m2": 2.07, "values_are": "means over the cells", "cells_without_a_result": 0, "barrier_standard_error_eV": 0.27, "barrier_standard_error_is": "from the 0.27 eV by which such a contact's cells usually scatter", "chemical_potentials_against_the_elements_eV": {"Zn": -1.64, "O": -1.64, "Mo": -0.22, "Si": -0.66}, "cells": [{"contact_face": "(100)", "contact_strains_percent": [7.0, -0.5], "area_angstrom2": 50.8, "formula": "Mo38O48Si16Zn48", "electron_barrier_eV": 0.03, "hole_barrier_eV": 2.47, "interface_energy_J_per_m2": 1.72, "k_mesh": [6, 4, 1], "largest_force_eV_per_angstrom": 0.108, "relaxation_settled": true, "thickest_mixed_layer_angstrom": 0.0, "contact_atoms": 54, "contact_atoms_over_3.6_angstrom_from_the_semiconductors": 38, "structure_from_the_learned_potential": {"lattice_angstrom": [[0.0, 5.226, 0.0], [-9.716, 0.0, 0.0], [-2.32, -2.41, 38.882]], "species": ["Si", "Mo", "Mo", "Mo", "Si", "Mo", "Mo", "Mo", "Si", "Si", "Si", "Mo", "Mo", "Mo", "Zn", "Zn", "O", "O", "O", "Zn", "Zn", "O", "O", "O", "Zn", "Zn", "O", "Zn", "Zn", "O", "O", "Zn", "O", "O", "O", "Zn", "Zn", "Zn", "Zn", "O", "Zn", "O", "Zn", "O", "Zn", "O", "Zn", "O", "Zn", "O", "Zn", "O", "Zn", "O", "Zn", "O", "Zn", "O", "Zn", "O", "Zn", "O", "Zn", "O", "Zn", "O", "Zn", "O", "Zn", "O", "Zn", "O", "Zn", "O", "Zn", "O", "Zn", "O", "Zn", "O", "Zn", "O", "Zn", "O", "Zn", "O", "Zn", "Zn", "Zn", "O", "O", "O", "Zn", "O", "O", "Zn", "Zn", "O", "Zn", "Zn", "O", "O", "O", "Zn", "Zn", "O", "O", "O", "Zn", "Zn", "Mo", "Mo", "Mo", "Si", "Si", "Si", "Mo", "Mo", "Mo", "Si", "Mo", "Mo", "Mo", "Si", "Mo", "Mo", "Si", "Si", "Mo", "Mo", "Mo", "Mo", "Mo", "Mo", "Mo", "Mo", "Mo", "Mo", "Si", "Si", "Mo", "Mo", "Si", "Si", "Mo", "Mo", "Mo", "Mo", "Mo", "Mo"], "cartesian_positions_angstrom": [[-5.263, 3.171, -14.749], [-7.789, 1.782, -14.757], [-7.791, 4.381, -14.663], [-2.903, 1.833, -14.663], [-0.473, 3.107, -14.628], [-2.855, 4.427, -14.636], [-5.319, 0.412, -13.26], [-0.526, 0.558, -13.183], [-6.531, 2.739, -12.757], [-7.8, 0.592, -12.468], [-2.974, 0.628, -12.389], [-4.206, 3.182, -12.346], [-8.849, 3.164, -12.312], [-1.653, 3.106, -12.25], [-4.823, 0.089, -10.458], [-1.569, 0.092, -10.366], [-4.762, 3.246, -10.312], [-8.234, 3.245, -10.26], [-1.63, 3.247, -10.214], [-8.118, 5.237, -10.159], [-6.474, 2.616, -9.475], [-6.417, 0.623, -9.388], [-3.219, 0.596, -9.327], [-0.035, 0.597, -9.27], [-3.244, 2.562, -9.264], [-0.046, 2.566, -9.227], [-6.48, 3.221, -7.583], [-6.45, 5.207, -7.486], [-3.244, 5.203, -7.449], [-3.243, 3.225, -7.448], [-0.009, 3.222, -7.415], [-0.011, 5.195, -7.375], [-8.068, 0.613, -6.557], [-4.862, 0.622, -6.543], [-1.637, 0.618, -6.518], [-4.894, 2.603, -6.546], [-8.056, 2.598, -6.544], [-1.639, 2.591, -6.488], [-4.859, 0.003, -4.658], [-4.863, 3.245, -4.694], [-1.622, 0.002, -4.637], [-1.62, 3.253, -4.657], [-8.093, 0.003, -4.659], [-8.092, 3.245, -4.694], [-6.478, 2.62, -3.74], [-6.478, 0.64, -3.74], [-3.239, 2.62, -3.74], [-3.239, 0.64, -3.74], [0.0, 2.62, -3.74], [0.0, 0.64, -3.74], [-3.239, 0.008, -1.87], [-3.239, 3.253, -1.87], [0.0, 0.008, -1.87], [0.0, 3.253, -1.87], [-6.478, 0.008, -1.87], [-6.478, 3.253, -1.87], [-4.858, 2.62, -0.935], [-4.858, 0.64, -0.935], [-1.619, 2.62, -0.935], [-1.619, 0.64, -0.935], [-8.097, 2.62, -0.935], [-8.097, 0.64, -0.935], [-1.619, 0.008, 0.935], [-1.619, 3.253, 0.935], [-8.097, 0.008, 0.935], [-8.097, 3.253, 0.935], [-4.858, 0.008, 0.935], [-4.858, 3.253, 0.935], [-3.239, 2.62, 1.87], [-3.239, 0.64, 1.87], [0.0, 2.62, 1.87], [0.0, 0.64, 1.87], [-6.478, 2.62, 1.87], [-6.478, 0.64, 1.87], [0.0, 0.008, 3.74], [0.0, 3.253, 3.74], [-6.478, 0.008, 3.74], [-6.478, 3.253, 3.74], [-3.239, 0.008, 3.74], [-3.239, 3.253, 3.74], [-1.617, 2.617, 4.637], [-1.619, 0.642, 4.655], [-8.096, 2.618, 4.658], [-8.092, 0.634, 4.693], [-4.862, 2.617, 4.66], [-4.864, 0.633, 4.695], [-1.604, 5.21, 6.488], [-4.902, 5.215, 6.547], [-8.058, 5.222, 6.547], [-1.603, 3.237, 6.517], [-8.087, 3.241, 6.543], [-4.887, 3.23, 6.556], [-3.229, 2.589, 7.375], [-3.232, 0.614, 7.417], [-9.713, 0.624, 7.439], [-9.709, 2.601, 7.442], [-6.502, 2.598, 7.492], [-6.477, 0.611, 7.591], [-3.194, 5.186, 9.23], [-9.713, 5.2, 9.258], [-3.205, 3.217, 9.268], [-0.015, 3.232, 9.317], [-6.526, 3.24, 9.391], [-6.485, 5.234, 9.487], [-4.829, 2.622, 10.173], [-1.609, 0.653, 10.208], [-4.724, 0.615, 10.268], [-8.2, 0.664, 10.306], [-1.659, 2.724, 10.343], [-8.134, 2.734, 10.456], [-1.589, 0.608, 12.251], [-4.108, 0.678, 12.314], [-8.74, 0.555, 12.334], [-0.292, 3.316, 12.386], [-5.173, 3.334, 12.461], [-6.432, 1.094, 12.77], [-2.73, 3.251, 13.182], [-7.644, 3.453, 13.24], [-0.336, 1.966, 14.62], [-2.771, 0.713, 14.628], [-0.396, 4.605, 14.669], [-5.169, 4.671, 14.68], [-5.171, 2.043, 14.744], [-7.701, 0.634, 14.752], [-7.643, 3.307, 15.779], [-2.771, 3.319, 15.732], [-5.209, 3.345, 17.059], [-0.354, 3.296, 17.027], [-8.856, 0.69, 17.064], [-3.987, 0.698, 17.054], [-6.43, 0.707, 17.071], [-1.576, 0.702, 17.039], [-7.646, 3.31, 18.222], [-2.773, 3.314, 18.22], [-5.208, 4.624, 19.446], [-0.359, 4.62, 19.438], [-5.206, 2.01, 19.442], [-0.356, 2.006, 19.436], [-7.64, 0.702, 19.442], [-2.782, 0.703, 19.442], [-7.634, 3.314, 20.655], [-2.789, 3.313, 20.662], [-5.207, 3.315, 21.852], [-0.354, 3.282, 21.823], [-8.855, 0.69, 21.814], [-3.992, 0.698, 21.846], [-6.429, 0.707, 21.82], [-1.581, 0.703, 21.83], [-7.636, 3.312, 23.1], [-2.79, 3.306, 23.147]]}, "structure_relaxed_in_r2scan": {"lattice_angstrom": [[0.0, 5.226, 0.0], [-9.716, 0.0, 0.0], [-2.339, -2.422, 38.845]], "species": ["Si", "Mo", "Mo", "Mo", "Si", "Mo", "Mo", "Mo", "Si", "Si", "Si", "Mo", "Mo", "Mo", "Zn", "Zn", "O", "O", "O", "Zn", "Zn", "O", "O", "O", "Zn", "Zn", "O", "Zn", "Zn", "O", "O", "Zn", "O", "O", "O", "Zn", "Zn", "Zn", "Zn", "O", "Zn", "O", "Zn", "O", "Zn", "O", "Zn", "O", "Zn", "O", "Zn", "O", "Zn", "O", "Zn", "O", "Zn", "O", "Zn", "O", "Zn", "O", "Zn", "O", "Zn", "O", "Zn", "O", "Zn", "O", "Zn", "O", "Zn", "O", "Zn", "O", "Zn", "O", "Zn", "O", "Zn", "O", "Zn", "O", "Zn", "O", "Zn", "Zn", "Zn", "O", "O", "O", "Zn", "O", "O", "Zn", "Zn", "O", "Zn", "Zn", "O", "O", "O", "Zn", "Zn", "O", "O", "O", "Zn", "Zn", "Mo", "Mo", "Mo", "Si", "Si", "Si", "Mo", "Mo", "Mo", "Si", "Mo", "Mo", "Mo", "Si", "Mo", "Mo", "Si", "Si", "Mo", "Mo", "Mo", "Mo", "Mo", "Mo", "Mo", "Mo", "Mo", "Mo", "Si", "Si", "Mo", "Mo", "Si", "Si", "Mo", "Mo", "Mo", "Mo", "Mo", "Mo"], "cartesian_positions_angstrom": [[-5.219, 3.178, -14.727], [-7.763, 1.83, -14.731], [-7.762, 4.414, -14.663], [-2.868, 1.843, -14.68], [-0.471, 3.135, -14.608], [-2.842, 4.444, -14.667], [-5.333, 0.469, -13.275], [-0.486, 0.544, -13.162], [-6.523, 2.861, -12.743], [-7.759, 0.661, -12.477], [-2.966, 0.654, -12.407], [-4.178, 3.176, -12.379], [-8.872, 3.201, -12.295], [-1.644, 3.117, -12.237], [-4.837, 0.062, -10.476], [-1.594, 0.084, -10.368], [-4.774, 3.266, -10.28], [-8.234, 3.262, -10.241], [-1.637, 3.267, -10.181], [-8.13, 5.254, -10.204], [-6.47, 2.625, -9.474], [-6.433, 0.635, -9.388], [-3.235, 0.608, -9.337], [-0.043, 0.611, -9.28], [-3.26, 2.571, -9.277], [-0.052, 2.574, -9.238], [-6.483, 3.229, -7.562], [-6.453, 5.216, -7.517], [-3.248, 5.206, -7.481], [-3.246, 3.23, -7.434], [-0.01, 3.227, -7.405], [-0.015, 5.2, -7.41], [-8.074, 0.618, -6.558], [-4.865, 0.625, -6.544], [-1.639, 0.62, -6.521], [-4.895, 2.606, -6.553], [-8.061, 2.602, -6.55], [-1.641, 2.593, -6.498], [-4.858, 0.003, -4.674], [-4.863, 3.246, -4.683], [-1.623, 0.001, -4.654], [-1.62, 3.252, -4.649], [-8.092, 0.004, -4.676], [-8.092, 3.246, -4.682], [-6.478, 2.62, -3.74], [-6.478, 0.64, -3.74], [-3.239, 2.62, -3.74], [-3.239, 0.64, -3.74], [0.0, 2.62, -3.74], [0.0, 0.64, -3.74], [-3.239, 0.008, -1.87], [-3.239, 3.253, -1.87], [0.0, 0.008, -1.87], [0.0, 3.253, -1.87], [-6.478, 0.008, -1.87], [-6.478, 3.253, -1.87], [-4.858, 2.62, -0.935], [-4.858, 0.64, -0.935], [-1.619, 2.62, -0.935], [-1.619, 0.64, -0.935], [-8.097, 2.62, -0.935], [-8.097, 0.64, -0.935], [-1.619, 0.008, 0.935], [-1.619, 3.253, 0.935], [-8.097, 0.008, 0.935], [-8.097, 3.253, 0.935], [-4.858, 0.008, 0.935], [-4.858, 3.253, 0.935], [-3.239, 2.62, 1.87], [-3.239, 0.64, 1.87], [0.0, 2.62, 1.87], [0.0, 0.64, 1.87], [-6.478, 2.62, 1.87], [-6.478, 0.64, 1.87], [0.0, 0.008, 3.74], [0.0, 3.253, 3.74], [-6.478, 0.008, 3.74], [-6.478, 3.253, 3.74], [-3.239, 0.008, 3.74], [-3.239, 3.253, 3.74], [-1.616, 2.616, 4.655], [-1.619, 0.641, 4.648], [-8.096, 2.618, 4.675], [-8.092, 0.635, 4.684], [-4.863, 2.617, 4.678], [-4.863, 0.633, 4.685], [-1.599, 5.214, 6.498], [-4.896, 5.216, 6.555], [-8.06, 5.226, 6.556], [-1.602, 3.241, 6.52], [-8.085, 3.245, 6.543], [-4.882, 3.231, 6.558], [-3.224, 2.589, 7.411], [-3.229, 0.617, 7.407], [-9.71, 0.635, 7.429], [-9.705, 2.611, 7.477], [-6.501, 2.603, 7.52], [-6.473, 0.616, 7.571], [-3.183, 5.183, 9.24], [-9.703, 5.222, 9.279], [-3.201, 3.221, 9.282], [0.002, 3.256, 9.329], [-6.514, 3.242, 9.393], [-6.493, 5.233, 9.487], [-4.825, 2.617, 10.211], [-1.612, 0.684, 10.184], [-4.721, 0.609, 10.249], [-8.185, 0.683, 10.282], [-1.632, 2.729, 10.355], [-8.12, 2.714, 10.48], [-1.577, 0.651, 12.254], [-4.08, 0.718, 12.295], [-8.777, 0.64, 12.376], [-0.271, 3.361, 12.406], [-5.186, 3.301, 12.478], [-6.428, 0.994, 12.751], [-2.74, 3.249, 13.179], [-7.615, 3.413, 13.281], [-0.354, 2.009, 14.656], [-2.758, 0.703, 14.611], [-0.388, 4.634, 14.694], [-5.182, 4.676, 14.676], [-5.186, 2.037, 14.723], [-7.724, 0.661, 14.735], [-7.639, 3.318, 15.76], [-2.769, 3.333, 15.697], [-5.202, 3.334, 17.042], [-0.361, 3.312, 17.036], [-8.867, 0.706, 17.07], [-3.994, 0.705, 17.05], [-6.422, 0.704, 17.054], [-1.58, 0.716, 17.059], [-7.644, 3.318, 18.223], [-2.783, 3.318, 18.209], [-5.209, 4.623, 19.425], [-0.355, 4.618, 19.426], [-5.209, 2.018, 19.425], [-0.357, 2.015, 19.425], [-7.641, 0.707, 19.425], [-2.783, 0.706, 19.424], [-7.639, 3.322, 20.627], [-2.782, 3.321, 20.641], [-5.204, 3.32, 21.812], [-0.364, 3.304, 21.808], [-8.859, 0.709, 21.795], [-3.985, 0.704, 21.791], [-6.414, 0.716, 21.779], [-1.572, 0.717, 21.796], [-7.641, 3.324, 23.09], [-2.8, 3.318, 23.156]]}}], "notes_on_the_results": {"notes": ["at electron barriers under 0.37 eV the Fermi level is inside r²SCAN's own conduction band, whose electrons may hold the barrier up", "the search could add or remove atoms at the chemical potentials given, as if from a reservoir, and the interface energy includes what that gained; had the two crystals been their only source, with pure elements left over, the same cells would give 2.07 J/m², or less if those elements reacted in turn"]}, "run_times": ["structure search with the learned potential PET-MAD, 3 runs (102 to 207 atoms): 566 to 1,273 s each on 16 vCPUs (AMD EPYC).", "r²SCAN relaxation in our DFT code (150 atoms): 288 s on 16 vCPUs (AMD EPYC).", "r²SCAN single point in our DFT code (150 atoms): 766 s on 16 vCPUs (AMD EPYC)."]}